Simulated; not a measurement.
{"formula": "LiVPO4", "space_group": "Cmcm", "property": "magnetic ground state among collinear orders", "method": {"name": "r²SCAN+U (U = 1 eV on V)", "program": "dft", "known_error": "On oxides and halides with a U in our tests, it told rightly whether a magnet has a net moment or is an antiferromagnet in 158 of 184, missed measured ordered moments by 0.3 μB on average, and gave an order to 10 of 11 that really have none. Its competing phases and elements may have used any of our builds. Put on one zero, their energies agreed within 0.13 meV per atom in nine of ten, but about one magnetic run in fifty ended in another state."}, "notes": ["The moments are spins alone, and a site's is that within a sphere whose radius is about 0.4 of its atom's shortest bond.", "In our tests on oxides, the gap in r²SCAN with a U missed measured ones by 0.5 eV on average, and was about as often too wide as too narrow."], "caution": "Some of these results are doubtful; see the notes after them.", "values": {"magnetic_order": "antiferromagnetic", "kind_of_order_is_decided_in_this_method": true, "net_moment_μB_per_formula_unit": 0.0, "site_moments_μB": {"V": [2.26, -2.26]}, "list_of_orders": [{"order": "the ground state's order (spins opposed in all of the V–V pairs at 3.10 Å and half at 5.00 Å)", "energy_meV_per_magnetic_atom": -76}, {"order": "spins opposed in all of the V–V pairs at 3.10 Å and none at 5.00 Å", "energy_meV_per_magnetic_atom": -75}, {"order": "spins opposed in all of the V–V pairs at 3.10 Å and all at 5.00 Å", "energy_meV_per_magnetic_atom": -74}, {"order": "spins opposed in half of the V–V pairs at 3.10 Å and half at 5.00 Å", "energy_meV_per_magnetic_atom": -40}, {"order": "parallel spins", "energy_meV_per_magnetic_atom": 0}]}, "structure": {"cell": {"a": 5.535, "b": 8.382, "c": 6.09}, "sites": [["Li", "4c", 0, 0.336, 0.25], ["V", "4a", 0, 0, 0], ["P", "4c", 0, 0.6469, 0.25], ["O", "8f", 0, 0.2512, 0.5435], ["O", "8g", 0.2231, 0.5317, 0.25]], "relaxed_in": "r²SCAN+U (U = 1 eV on V)", "starting_structure": "a calculated one from the Alexandria database"}, "ground_state": {"method": "r²SCAN+U", "program": "dft", "energy_above_hull_meV_per_atom": 0}, "notes_on_the_results": {"notes": ["By their coarse meshes of k-points, the list's energies can be several meV off.", "Spins are opposed in all of the V–V pairs at 3.04 Å. The spins form alternating (112) layers, 2.5 Å apart.", "This is the lowest state found from ten collinear starts. The list's distances and energies, per V, are from rougher runs with fewer k-points, on the structure relaxed from parallel spins. With the two compared states relaxed and with the full k-points, this state lies 85 meV per V below parallel spins. The list leaves out further states, from −39 up."]}}